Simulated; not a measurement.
{"formula": "ThOS", "space_group": "P4/nmm", "property": "relaxed structure and ground state", "method": {"name": "r²SCAN+rVV10", "program": "dft", "spin_orbit_shift_from": {"band gap": "r²SCAN+rVV10+SOC", "formation energy": "r²SCAN+rVV10+SOC"}, "in_general": "The crystal is relaxed with density functional theory in a plane-wave PAW code, using r²SCAN+rVV10, with spin. That is r²SCAN, a meta-GGA functional, with the nonlocal rVV10 term for dispersion forces. DFT starts from a learned potential's guess (PET-MAD or PET-OMat) where that lies near the starting structure, and from the starting structure too where the guess goes far. A few collinear magnetic orders are tried wherever a moment survives, and the relaxation keeps the starting symmetry unless such an order lowers it. All this is at 0 K, for perfectly ordered crystals, without zero-point energy, spin–orbit coupling or a Hubbard U."}, "notes": ["Thorium has no stable isotope, so this crystal is radioactive."], "structure": {"origin_choice": 2, "cell": {"a": 3.967, "c": 6.745}, "sites": [["Th", "2c", 0.25, 0.25, 0.1998], ["O", "2a", 0.75, 0.25, 0], ["S", "2c", 0.25, 0.25, 0.6393]], "relaxed_in": "r²SCAN+rVV10", "starting_structure": "a measured one from the Crystallography Open Database", "before_relaxation": {"space_group": "P4/nmm", "origin_choice": 2, "cell": {"a": 3.958, "c": 6.747}, "sites": [["Th", "2c", 0.25, 0.25, 0.2008], ["O", "2a", 0.75, 0.25, 0], ["S", "2c", 0.25, 0.25, 0.6383]]}}, "values": {"volume_Å3_per_atom": 17.69, "density_g_per_cm3": 8.76, "formation_energy_eV_per_atom": -3.409, "cohesive_energy_eV_per_atom": 7.5, "band_gap_eV": 1.46, "least_direct_gap_eV": 1.46, "formation_energy_with_spin_orbit_eV_per_atom": -3.409, "band_gap_with_spin_orbit_eV": 1.34, "magnetic_order": "none"}, "measured": ["Measured at 100 K: a = 3.958 Å and c = 6.747 Å (Koscielski et al., Inorganic Chemistry, 2012; COD 4329799). The relaxed volume is 0.4% larger. In the measured cell, the relaxed fractional coordinates put every atom within 0.01 Å of its measured place."], "notes_on_the_results": {"notes": ["Relaxed ThOS: space group P4/nmm, 6 atoms in the primitive cell, 17.69 Å³ per atom, 8.76 g/cm³", "Neighbours: Th has 4 O at 2.40 Å and 5 S (1 at 2.96 and 4 at 3.01 Å) [1 more S at 3.78 Å]. O has 4 Th at 2.40 Å. S has 5 Th (1 at 2.96 and 4 at 3.01 Å). The shortest Th–Th distance is 3.89 Å.", "Formation energy: −3.409 eV per atom, from fcc Th (space group Fm-3m), O₂ molecules and orthorhombic S₈ (space group Fddd).", "Magnetism: no moments survive from a start with parallel spins.", "Band gap (r²SCAN+rVV10): 1.46 eV, direct, at Γ.", "Band gap in r²SCAN+rVV10, with spin–orbit coupling: 1.34 eV, against 1.46 eV without it. With it the gap is direct, or nearly so.", "In r²SCAN+rVV10 the coupling hardly changes the formation energy."]}, "run_times": {"this_calculation": ["r²SCAN+rVV10 single point, 3 runs (6 atoms): from 4 s (75 k-points) to 18 s (96 k-points, spin-polarised) on 4 vCPUs, summing to 31 s.", "r²SCAN+rVV10 relaxation (6 atoms, 96 k-points, 6 steps): 13 s on 4 vCPUs (AMD EPYC).", "r²SCAN+rVV10 single point with band energies, 2 runs (6 atoms, 96 k-points): 5 s (bands at 3 k-points) and 6 s (bands at 78 k-points) on 4 vCPUs (AMD EPYC).", "r²SCAN+rVV10+SOC single point with band energies (6 atoms, 75 k-points, bands at 11 k-points): 14 s on 4 vCPUs (Intel Xeon).", "r²SCAN+rVV10+SOC single point with band energies (6 atoms, 75 k-points, with a search for the band edges over many further k-points): 4 s on 16 vCPUs (AMD EPYC).", "Together these used 5.7 vCPU-minutes."]}}